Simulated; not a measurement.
{"property": "binding of a point defect to a dislocation", "host": "AlN", "host_structure": "wurtzite", "dislocation": "perfect basal screw dislocation", "burgers_vector": "1/3⟨11-20⟩, 3.11 Å long", "line": "⟨11-20⟩", "form": "shuffle set, in the middle of a six-membered ring (rings as seen along the line)", "defect": "interstitial C", "series": ["Interstitials at the perfect basal screw dislocation (shuffle set) in AlN, by defect", "Interstitial C at the dislocations of AlN, by dislocation"], "definition": "The defect's energy in the perfect crystal less that at its best place found at the core, each over the same cell without it, so that a positive value means attraction. The defect is defined by the atoms added and removed, and may take any shape. The main value has the Fermi level at the middle of each method's own gap, and on each side the charge that HSE06 makes stable there, among those found. The cores' own bands keep their filling.", "cell": "A periodic cell of 576 atoms, 12.4 Å long along the line, has two straight dislocations of opposite sign. Each lies 15 Å from the nearest other, and the cell was strained to cancel its mean stress, except along the line. They were begun undissociated, and the cell is too small for widely split partials. One dislocation takes the defect.", "method": "Plane-wave PAW DFT in our DFT code, at 0 K, with no vibrations or spin–orbit coupling. Every run has a cutoff of 330 eV (the middle of its fade, and below the program's default for many elements) and Gaussian smearing of 0.01 eV. r²SCAN relaxed the structures, at its own lattice. The values in HSE06 and a dielectric-dependent r²SCAN hybrid (23.6% exact exchange, which is 1/ε∞ in r²SCAN) are single points on those. Each supercell's energy follows our DFT code's search for lower electronic states, magnetic ones included. The reference is a perfect supercell of 576 atoms with the same length along the line. Forces are under 0.02 eV/Å, at the k-point (¼, ¼, ¼). Charged cells have Kumagai and Oba's correction, with r²SCAN's static permittivity (a mean of 8.2), and the two cells are aligned by the potential at the atoms farthest from the cores. A charge counts only where our own test finds its carriers bound to the defect, and not spread through the cell or along a core. A carrier that only a hybrid's own relaxation would trap is missed.", "search": "At the core the learned potential PET-MAD made 96 relaxations, from unlike hollows and other places and from random leaps. At each charge of the main search another learned potential relaxed 76 starts. In 320 more in all, the interstitial had changed places with a near atom. DFT relaxed 28 structures: the lowest of those, and at other charges its own lowest, and some from forms that were found for like defects or in other cells. The perfect crystal was searched likewise, with 32 in DFT, some from forms that were found in another supercell.", "known_errors": "This kind of calculation missed its small check against measurements. In Si, r²SCAN binds neutral O 44% and neutral B 90% more strongly than measured, and neutral Au 53% more weakly, though measurements average over sites. A weaker check of sites, mostly against images of nitride alloys, passed with 9 of 10: in eight cases in GaN, AlN and diamond (four from one experiment) r²SCAN puts the solute on the observed side of the core, as its size alone would, and in GaN it picks the dislocation that gathers more Al, but not the one that gathers more Mg. Binding energies in other hosts, and the charge levels, are unchecked. In 15 repeats, a cell with 1.8 times the atoms changed r²SCAN's binding by 0.025 eV (3%) on average, and by up to 0.08 eV (20%) for a charged dopant in GaAs. In 5, a longer line changed it by 0.016 eV (1%) on average. In 29 random cases, two searches from different seeds, one twice as wide and neither with exchanges of atoms, gave main values within 0.05 eV in 25. For a vacancy and an interstitial in SiC they differed by 0.6 and 0.7 eV (19 and 66%). In 6 cases the energy at some charge differed by over 0.1 eV, so the other charges and the levels are less sure. On 67 bindings in 14 semiconductors, r²SCAN in VASP differed by 0.024 eV (2%) on average, and at most by 0.18 eV (43%), for Cu in InP. That leaves out five in which VASP ended in another spin state, and those in which it gave no value. In 58 tests of r²SCAN, PBEsol and RPBE on small cells, these settings gave forces within 0.5% of those at 600 eV with the default cores.", "charge": {"at_the_core": 1, "in_the_perfect_crystal": 1}, "binding_energy_eV": {"r²SCAN": 3.69, "HSE06": 3.79, "dielectric-dependent r²SCAN hybrid": 3.86}, "by_charge": {"+4": {"r²SCAN at the core": "3 N at 1.33–1.42 Å, 0.0 μB", "r²SCAN in the perfect crystal": "2 N at 1.21–1.25 Å, 0.0 μB", "binding_eV": {"r²SCAN": 4.51, "HSE06": 4.53}}, "+3": {"r²SCAN at the core": "2 N at 1.28–1.35 Å, 1.0 μB, and metastable, as freeing carriers to a band gains 0.38 eV", "r²SCAN in the perfect crystal": "2 N at 1.29–1.33 Å, 1.0 μB, and metastable, as freeing carriers to a band gains 0.38 eV"}, "+2": {"r²SCAN at the core": "2 N at 1.35–1.39 Å, 0.0 μB", "r²SCAN in the perfect crystal": "1 N at 1.18 Å, 0.0 μB", "binding_eV": {"r²SCAN": 3.81, "HSE06": 3.95}}, "+1": {"r²SCAN at the core": "2 N at 1.46–1.47 Å, 1.0 μB", "r²SCAN in the perfect crystal": "1 N at 1.24 Å, 1.0 μB", "binding_eV": {"r²SCAN": 3.69, "HSE06": 3.79}}, "0": {"r²SCAN at the core": "2 N + 1 Al at 1.55–1.93 Å, 0.0 μB", "r²SCAN in the perfect crystal": "1 N at 1.31 Å, 2.0 μB", "binding_eV": {"r²SCAN": 3.6, "HSE06": 3.78}}, "−1": {"r²SCAN at the core": "1 N at 1.40 Å, 1.0 μB", "r²SCAN in the perfect crystal": "1 N + 2 Al at 1.42–1.88 Å, 1.0 μB", "binding_eV": {"r²SCAN": 4.0, "HSE06": 3.95}}, "−2": {"r²SCAN at the core": "1 N + 2 Al at 1.50–1.88 Å, 0.0 μB", "r²SCAN in the perfect crystal": "4 Al at 1.89–1.92 Å, 0.0 μB", "binding_eV": {"r²SCAN": 4.28, "HSE06": 4.25}}}, "charge_levels": {"about": "Transitions between the charges that count, in eV above the perfect crystal's valence edge, so with no shallow, hydrogen-like ones. HSE06 has only the charges that r²SCAN makes stable, or nearly so, in or near its gap, at the core or in the crystal. The core's are given only within the window in which the clean core stays neutral, as judged by the clean array's bands and by opening a bond to trap two carriers, with like trials of one. Here it's narrowed by a deeper trap, which separate runs found by relaxing a guest's charged form without the guest.", "r²SCAN": {"crystal's_gap": 4.91, "in_the_perfect_crystal": {"+4/+2": 0.01, "+2/+1": 1.57, "+1/0": 2.24, "0/−1": 3.12, "−1/−2": 3.54}, "window": [0.28, 4.6], "at_the_core": {"+4/+2": 0.37, "+2/+1": 1.69, "+1/0": 2.34, "0/−1": 2.71, "−1/−2": 3.26}, "binding_eV_with_the_Fermi_level_at_the_window's_ends": [3.98, 4.28]}, "HSE06": {"crystal's_gap": 5.59, "in_the_perfect_crystal": {"+4/+2": 0.68, "+2/+1": 2.16, "+1/0": 2.84, "0/−1": 3.63, "−1/−2": 4.06}, "window": [0.27, 5.17], "at_the_core": {"+4/+2": 0.97, "+2/+1": 2.32, "+1/0": 2.85, "0/−1": 3.46, "−1/−2": 3.75}, "binding_eV_with_the_Fermi_level_at_the_window's_ends": [4.53, 4.25]}}, "by_place": {"about": "r²SCAN's binding at each unlike place that it relaxed, with the charge 0 there and in the perfect crystal.", "columns": ["x from the core's middle (Å)", "y", "the clean site's volume (% over the crystal's)", "nearest atoms", "binding (eV)"], "rows": [[-1.3, 0.0, 1.6, "2 N + 1 Al at 1.55–1.93 Å, with 0 μB, for 2 in the crystal", 3.6], [0.0, 0.7, "2 N at 1.54–1.58 Å, with 0 μB, for 2 in the crystal", 3.36], [0.7, 1.3, 2.4, 3.26], [0.8, 0.9, 2.4, "1 N at 1.31 Å", 3.26], [0.8, 2.4, 3.12]]}, "structures_in_r²SCAN": {"about": "Of the main states. Atoms are given in Å from the guest, with z along the line, and at the core y normal to (0001). The crystal's nearest neighbours are 1.89 Å apart. An interstitial's clean site is the six nearest atoms of the clean cell. A Löwdin charge depends on its basis, and suits only a comparison of the two places.", "clean_core": {"period_ang": 3.11, "in_6.21_ang_of_line": {"rings_of_3_4_5_or_7_atoms": {}, "atoms_without_their_four_usual_neighbours": {}}, "shortest_and_longest_bonds_ang": {"Al–N": [1.84, 2.08]}, "least_and_greatest_bond_angle_deg": [91, 133]}, "at_the_core": {"ang_from_the_core's_middle": 1.3, "clean_site's_Voronoi_volume_percent_over_the_crystal's": 1.6, "electron's_potential_energy_at_the_clean_site_over_the_far_atoms'_eV": -0.2, "nearest_atoms": "2 N at 1.46–1.47 Å", "host_atoms_that_moved_over_0.3_bonds": 0, "Lowdin_charge_e": -0.16, "moment_added_to_the_cell_muB": 1.0, "guest's_Hirshfeld_moment_muB": 0.41, "charge_correction_eV": 0.12, "atoms": ["C 0.00 0.00 0.00", "N -0.57 0.81 1.07", "N 0.60 -1.22 0.56", "Al -0.66 -0.49 -1.83", "Al 0.64 1.70 -1.21", "Al -0.52 -0.92 2.03", "Al 2.38 -0.73 1.05", "N -0.55 1.27 -2.55", "Al 0.54 1.68 2.31", "N 2.26 1.15 1.56", "Al -2.29 1.70 1.04", "N -2.25 -1.41 1.52", "N 2.34 1.14 -1.65", "N -2.29 -1.34 -1.71", "Al -3.12 -0.76 -0.14", "N 0.55 -1.31 -2.92", "Al 0.49 -3.19 0.41", "Al 2.29 -0.76 -2.19", "N -3.13 1.14 -0.51"]}, "in_the_perfect_crystal": {"host_atoms_that_moved_over_0.3_bonds": 1, "Lowdin_charge_e": -0.19, "moment_added_to_the_cell_muB": 1.0, "guest's_Hirshfeld_moment_muB": 0.26, "charge_correction_eV": 0.12, "atoms": ["C 0.00 0.00 0.00", "N -0.98 -0.75 0.00", "Al 0.62 0.43 1.80", "Al 0.62 0.43 -1.80", "Al -2.56 0.30 0.00", "Al -0.57 -2.62 0.00", "N 0.45 2.27 1.60", "Al -0.45 2.78 0.00", "N 0.45 2.27 -1.60", "N 2.30 -0.32 -1.59", "N 2.30 -0.32 1.59", "N -2.26 2.14 0.00", "Al 3.14 0.29 0.00", "N -0.46 -0.30 3.12", "N -0.46 -0.30 -3.12", "N 0.42 -2.84 -1.56", "N 0.42 -2.84 1.56"]}}, "run_times": ["r²SCAN relaxation of the host alone in the dipole's cell, with a search for lower electronic states, in our DFT code (576 atoms): 324 s on 16 vCPUs (AMD EPYC).", "a search of a defect's sites and shapes, with the learned potential PET-MAD, 2 runs (576 atoms): 887 to 1,187 s each on 16 vCPUs (AMD EPYC).", "r²SCAN relaxation of the defect in the dipole's cell, with a search for lower electronic states, in our DFT code, 28 runs (577 atoms): 20 to 121 s each on one H100.", "relaxations with a learned potential, and not DFT, 26 runs (577 atoms): 10 to 49 s each on one shared H100.", "r²SCAN relaxation of the host after the guest has left, in the dipole's cell, with a search for lower electronic states, in our DFT code, 8 runs (576 atoms): 20 to 29 s each on one H100.", "HSE06 single point of the defect in the dipole's cell, with a search for lower electronic states, in our DFT code, 6 runs (577 atoms): 30 to 34 s each on one H100.", "HSE06 single point of the host alone in the dipole's cell, with a search for lower electronic states, in our DFT code (576 atoms): 27 s on one H200.", "r²SCAN relaxation of carriers that the clean core traps, in the dipole's cell, with a search for lower electronic states, in our DFT code, 4 runs (576 atoms): 396 to 1,771 s each on 16 vCPUs (AMD EPYC, Intel Xeon).", "HSE06 single point of carriers that the clean core traps, in the dipole's cell, with a search for lower electronic states, in our DFT code (576 atoms): 1,418 s on 32 vCPUs (AMD EPYC).", "dielectric-dependent r²SCAN hybrid single point of the defect in the dipole's cell, with a search for lower electronic states, in our DFT code (577 atoms): 41 s on one H100.", "dielectric-dependent r²SCAN hybrid single point of the host alone in the dipole's cell, with a search for lower electronic states, in our DFT code (576 atoms): 50 s on one H200.", "r²SCAN relaxation of the host alone in the perfect supercell, with a search for lower electronic states, in our DFT code (576 atoms): 280 s on 16 vCPUs (AMD EPYC).", "r²SCAN relaxation of the defect in the perfect supercell, with a search for lower electronic states, in our DFT code, 32 runs (577 atoms): 18 to 129 s each on one H100.", "HSE06 single point of the defect in the perfect supercell, with a search for lower electronic states, in our DFT code, 6 runs (577 atoms): 30 to 56 s each on one H100.", "HSE06 single point of the host alone in the perfect supercell, with a search for lower electronic states, in our DFT code (576 atoms): 33 s on one H100.", "dielectric-dependent r²SCAN hybrid single point of the defect in the perfect supercell, with a search for lower electronic states, in our DFT code (577 atoms): 47 s on one H100.", "dielectric-dependent r²SCAN hybrid single point of the host alone in the perfect supercell, with a search for lower electronic states, in our DFT code (576 atoms): 37 s on one H200."]}